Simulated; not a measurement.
{"formula": "GeAsSe", "space_group": "Pnna", "property": "a dopant's or impurity's charge states, levels and formation energy", "of": {"defect": "F on Se's site"}, "series": ["Guests on Se's site in GeAsSe (Pnna)", "F on Se's site in different crystals"], "results": {"r²SCAN+rVV10": {"method": {"name": "r²SCAN+rVV10 supercell at one k-point, searched from several starting structures in PBEsol, corrected for its size, and set against HSE06's band edges, with the energies of the states that are stable or nearly so from a larger supercell of 96 atoms", "program": "VASP 6.6.1 for the supercells and the alignment of the band edges, and our DFT code for the host's permittivities, gap in HSE06 and competing phases, with our own scripts for the search, the relaxations and the size correction", "known_error": "As it's run here, 16 levels of single donors were 0.12 eV from measured ones on average, or 39% of their mean depth. It gave no value for 4 more, which may be the harder ones. The tests of the method as it's run here weren't blind: the calculation, and our rules for which values count, were refined after results on those cases had been seen, though nothing was fitted to them. With earlier builds and no larger supercell, a blind test missed our pass mark on 20 donors, whose depths were 0.15 eV from measured ones on average (75% of the mean depth). Formation energies were checked only for 8 interstitial 3d metals in Si, and were 0.43 eV (16%) from measured ones on average, and mostly too low.", "formation_energies": "They are VASP's, all raised by 0.04 eV, which is our DFT code's difference from it on single points at a charge of +1, each with its own elements. That is because VASP's PAW files here are lighter."}, "values": {"host_band_gap_in_HSE06_eV": 2.27, "stable_charges": [1, 0, -1], "transition_levels": [{"charges": "+1/0", "above_valence_band_eV": 1.17, "below_conduction_band_eV": 1.1}, {"charges": "0/-1", "above_valence_band_eV": 1.21, "below_conduction_band_eV": 1.06}], "formation_energy_with_fermi_level_at_valence_band_top_eV": {"+1": 0.29, "0": 1.46, "-1": 2.67}, "formation_energy_with_fermi_level_in_mid_gap_eV": 1.42, "growth_for_these_energies": {"favours_the_defect": "most", "chemical_potentials_from_elements_at_0_K_eV": {"F": -3.33, "Se": -0.5}, "in_equilibrium_with": ["solid GeAs from the Materials Project", "solid GeAs₂ from the Materials Project", "solid Ge₃F₈ from the Materials Project"]}, "unpaired_electrons": {"+1": 0, "0": 1, "-1": 0}}, "bader_charges": {"method": "Bader's partition of r²SCAN+rVV10's density in our DFT code, on VASP's structures and spins, in units of e. They are usually much smaller than formal charges.", "by_the_cell's_charge": {"+1": {"guest": -0.75, "atom_that_it_replaces": -0.55, "nearest_neighbours": [{"element": "Ge", "count": 2, "mean_charge": 0.9, "in_the_perfect_crystal": 0.7}]}, "0": {"guest": -0.75, "atom_that_it_replaces": -0.55, "nearest_neighbours": [{"element": "Ge", "count": 1, "mean_charge": 1.01, "in_the_perfect_crystal": 0.69}]}, "−1": {"guest": -0.77, "atom_that_it_replaces": -0.55, "nearest_neighbours": [{"element": "Ge", "count": 1, "mean_charge": 0.94, "in_the_perfect_crystal": 0.69}]}}}, "second_code": {"method": "Our DFT code repeated the stable states in r²SCAN+rVV10 as single points on VASP's structures and spins, with its own PAW files and its own energies of the elements. It then searched each for a lower electronic state, with the spin free and the atoms held. The structures, the band edges, any change in a larger supercell and any hydrogen-like estimate are taken from the first calculation, so those aren't checked.", "levels_above_valence_band": {"(+1/0)": {"VASP_eV": 1.17, "dft_eV": 1.16, "difference_as_percent_of_the_gap": -0.7}, "(0/−1)": {"VASP_eV": 1.21, "dft_eV": 1.22, "difference_as_percent_of_the_gap": 0.7}}, "formation_energy_from_the_elements_in_mid_gap": {"VASP_eV": -1.44, "dft_eV": -1.4, "difference_as_percent": 2.7}, "search_by_charge": {"+1": "It found no state more than 0.05 eV lower.", "0": "It found no state more than 0.05 eV lower.", "−1": "It found no state more than 0.05 eV lower."}}, "g0w0": {"method": "Our DFT code ran G₀W₀ from r²SCAN, without spin–orbit coupling, on the host's own cell, with a k-mesh of 3×2×2, and on the defect's closed shells, with the supercell's 48 sites and one k-point. A closed shell's quasiparticle gives the level with the atoms held, and our own code corrects that for the cell's size, taking its charge as a point. VASP's energy of the relaxation that follows is added where an electron leaves, and subtracted where one arrives. A level that takes several electrons at once is the mean of its steps. These levels weren't converged in the cell's size or checked against measurements, and a d or f level can depend strongly on the functional from which G₀W₀ starts.", "host's_gap_eV": 2.42, "levels": {"(+1/0)": {"r²SCAN+rVV10's_level_as_percent_of_HSE06's_gap": 52, "G₀W₀'s_level_above_its_valence_band_eV": 1.35, "as_percent_of_its_gap": 56, "steps": [{"from_charge": 1, "to_charge": 0, "G₀W₀'s_level_with_the_atoms_held_eV": 2.04, "r²SCAN+rVV10's_relaxation_energy_eV": 0.66, "change_in_a_larger_supercell_eV": -0.03}]}, "(0/−1)": {"r²SCAN+rVV10's_level_as_percent_of_HSE06's_gap": 53, "G₀W₀'s_level_above_its_valence_band_eV": 1.28, "as_percent_of_its_gap": 53, "steps": [{"from_charge": -1, "to_charge": 0, "G₀W₀'s_level_with_the_atoms_held_eV": 0.59, "r²SCAN+rVV10's_relaxation_energy_eV": 0.69}]}}}}, "HSE06": {"method": {"name": "HSE06 supercell at one k-point, with the atoms relaxed from where r²SCAN+rVV10 left them after a search in PBEsol, and corrected for its size, with r²SCAN+rVV10's changes of energy in a larger supercell of 96 atoms", "program": "Our DFT code, after the semilocal runs in VASP 6.6.1, with our own scripts for the search, the relaxations and the size correction", "known_error": "As it's run here, 19 levels of single donors were 0.10 eV from measured ones on average, or 32% of their mean depth. It gave no value for 1 more, which may be the harder ones. The tests of the method as it's run here weren't blind: the calculation, and our rules for which values count, were refined after results on those cases had been seen, though nothing was fitted to them. With an earlier build of VASP, no larger supercell and the atoms held, a blind test missed our pass mark on 20 donors, whose depths were 0.13 eV from measured ones on average (59% of the mean depth)."}, "values": {"host_band_gap_eV": 2.29, "stable_charges": [1, 0, -1], "transition_levels": [{"charges": "+1/0", "above_valence_band_eV": 1.22, "below_conduction_band_eV": 1.07}, {"charges": "0/-1", "above_valence_band_eV": 1.34, "below_conduction_band_eV": 0.95}]}}, "DD-RSH-CAM": {"method": {"name": "DD-RSH-CAM supercell at one k-point, with the atoms relaxed from where r²SCAN+rVV10 left them after a search in PBEsol, and corrected for its size, with r²SCAN+rVV10's changes of energy in a larger supercell of 96 atoms", "program": "Our DFT code, after the semilocal runs in VASP 6.6.1, with our own scripts for the search, the relaxations and the size correction", "known_error": "As it's run here, 20 levels of single donors were 0.15 eV from measured ones on average, or 50% of their mean depth, and mostly too deep. The tests of the method as it's run here weren't blind: the calculation, and our rules for which values count, were refined after results on those cases had been seen, though nothing was fitted to them. With an earlier build of VASP, no larger supercell and the atoms held, a blind test missed our pass mark on 17 donors, whose depths were 0.19 eV from measured ones on average (79% of the mean depth)."}, "values": {"host_band_gap_eV": 2.46, "stable_charges": [1, 0, -1], "transition_levels": [{"charges": "+1/0", "above_valence_band_eV": 1.28, "below_conduction_band_eV": 1.18}, {"charges": "0/-1", "above_valence_band_eV": 1.42, "below_conduction_band_eV": 1.04}], "capture_of_a_carrier": {"charge_before": 0, "captures": "hole", "zero_phonon_line_eV": 1.28, "relaxation_energy_eV": 0.7, "mean_phonon_energy_meV": 15, "huang_rhys_factor": 46.1, "classical_barrier_to_nonradiative_capture_eV": 0.12, "emission_peak_if_radiative_eV": 0.58, "emission_width_at_300_K_eV": 0.45}}}}, "formation_energy_from_the_elements_in_mid_gap": {"about": "The guest comes from its element at 0 K, and any atom that it replaces returns to its own, so no compound limits their chemical potentials. The Fermi level is in the middle of HSE06's gap, and each method has its own lowest charge there. The elements have r²SCAN's structures and magnetic orders in each method, but for weak moments and moves worth under 0.05 eV, and any change that r²SCAN found in a larger supercell is added in each. Unless it's noted otherwise, the r²SCAN and rev-vdW-DF2 values are VASP's, shifted by our DFT code's difference from it on single points in r²SCAN. The HSE06 value comes from the same code and supercells as its levels, with no dispersion forces. The rev-vdW-DF2 value comes from single points in VASP on r²SCAN's structures and spins, at each charge within 0.5 eV of the lowest in r²SCAN. HSE06's and rev-vdW-DF2's formation energies haven't been checked against measurements.", "r²SCAN+rVV10": {"program": "VASP, shifted towards our DFT code", "charge": 1, "energy_eV": -1.4}, "HSE06": {"program": "our DFT code", "charge": 1, "energy_eV": -1.4, "by_charge_with_fermi_level_at_valence_band_top_eV": {"+1": -2.54, "0": -1.32, "−1": 0.01}}, "rev-vdW-DF2": {"program": "VASP, shifted towards our DFT code", "charge": 1, "energy_eV": -1.61}, "agreement": {"on_the_sign": "they agree", "spread_eV": 0.21, "spread_as_percent_of_the_mean_size": 14}}, "explaining_quantities": {"about": "These are for the first supercell, and the charges that came out stable, except those whose energy is only an estimate. Each functional relaxes from the last one's structure, and stops once it's predicted to gain under 8 meV more (16 in r²SCAN, after its first step), so distances may be a few hundredths of an Å off its own minimum, or still the last one's. One k-point can split bonds that should be equal, by as much as 6% for a soft centre in a narrow gap, and so a splitting of that size doesn't show a real distortion. A guest's move off its site may be false too. Orbitals are Kohn–Sham ones at the supercell's one k-point, which misses the band edges, and count from that functional's own valence-band top with no correction for the cell's charge, so they aren't transition levels. The nearest atoms needn't all be bonded.", "host_band_edges_on_r²SCAN+rVV10's_structure_with_the_mean_potentials_aligned": {"r²SCAN+rVV10": {"valence_band_top_eV": 0.0, "conduction_band_bottom_eV": 1.8}, "HSE06": {"valence_band_top_eV": -0.23, "conduction_band_bottom_eV": 2.04}}, "host_static_permittivity_in_r²SCAN_principal_values": [7.4, 12.0, 12.9], "r²SCAN+rVV10": {"moments_and_shares": "within VASP's atomic spheres", "nearest_atoms_of_the_replaced_atom_Å": {"Ge": [2.36, 2.39]}, "by_charge": {"+1": {"nearest_atoms_Å": {"Ge": [1.93, 2.08]}, "guest_off_its_site_Å": 0.8, "largest_move_of_a_host_atom_Å": 0.19, "the_cell's_moment_μB": 0, "highest_filled_orbital": {"eV": -0.1, "percent_on_the_guest": 0}, "lowest_empty_orbital": {"eV": 1.66, "percent_on_the_guest": 4}}, "0": {"nearest_atoms_Å": {"Ge": [1.84, 2.49]}, "guest_off_its_site_Å": 0.81, "largest_move_of_a_host_atom_Å": 0.33, "the_cell's_moment_μB": 1, "moment_on_the_guest_μB": 0.05, "highest_filled_orbital": {"eV": 0.62, "percent_on_the_guest": 6}, "lowest_empty_orbital": {"eV": 1.29, "percent_on_the_guest": 6}}, "-1": {"nearest_atoms_Å": {"Ge": [1.86], "As": [2.91]}, "guest_off_its_site_Å": 1.06, "largest_move_of_a_host_atom_Å": 0.62, "the_cell's_moment_μB": 0, "highest_filled_orbital": {"eV": 0.27, "percent_on_the_guest": 4}, "lowest_empty_orbital": {"eV": 1.83, "percent_on_the_guest": 3}}}}, "HSE06": {"moments_and_shares": "Hirshfeld's and Voronoi's, in our DFT code", "nearest_atoms_of_the_replaced_atom_Å": {"Ge": [2.36, 2.38]}, "by_charge": {"+1": {"nearest_atoms_Å": {"Ge": [1.92, 2.08]}, "guest_off_its_site_Å": 0.82, "largest_move_of_a_host_atom_Å": 0.19, "the_cell's_moment_μB": 0, "highest_filled_orbital": {"eV": -0.15, "percent_on_the_guest": 0}, "lowest_empty_orbital": {"eV": 2.15, "percent_on_the_guest": 5}}, "0": {"nearest_atoms_Å": {"Ge": [1.82, 2.51]}, "guest_off_its_site_Å": 0.8, "largest_move_of_a_host_atom_Å": 0.32, "the_cell's_moment_μB": 1, "moment_on_the_guest_μB": 0.06, "highest_filled_orbital": {"eV": 0.66, "percent_on_the_guest": 6}, "lowest_empty_orbital": {"eV": 1.75, "percent_on_the_guest": 5}}, "-1": {"nearest_atoms_Å": {"Ge": [1.85], "As": [2.91]}, "guest_off_its_site_Å": 1.07, "largest_move_of_a_host_atom_Å": 0.62, "the_cell's_moment_μB": 0, "highest_filled_orbital": {"eV": 0.33, "percent_on_the_guest": 2}, "lowest_empty_orbital": {"eV": 2.34, "percent_on_the_guest": 3}}}}, "DD-RSH-CAM": {"moments_and_shares": "Hirshfeld's and Voronoi's, in our DFT code", "nearest_atoms_of_the_replaced_atom_Å": {"Ge": [2.36, 2.38]}, "by_charge": {"+1": {"nearest_atoms_Å": {"Ge": [1.9, 2.05]}, "guest_off_its_site_Å": 0.86, "largest_move_of_a_host_atom_Å": 0.19, "the_cell's_moment_μB": 0, "highest_filled_orbital": {"eV": -0.17, "percent_on_the_guest": 0}, "lowest_empty_orbital": {"eV": 2.35, "percent_on_the_guest": 4}}, "0": {"nearest_atoms_Å": {"Ge": [1.75, 2.6]}, "guest_off_its_site_Å": 0.82, "largest_move_of_a_host_atom_Å": 0.33, "the_cell's_moment_μB": 1, "moment_on_the_guest_μB": 0.05, "highest_filled_orbital": {"eV": 0.61, "percent_on_the_guest": 5}, "lowest_empty_orbital": {"eV": 1.89, "percent_on_the_guest": 5}}, "-1": {"nearest_atoms_Å": {"Ge": [1.83], "As": [2.9]}, "guest_off_its_site_Å": 1.07, "largest_move_of_a_host_atom_Å": 0.62, "the_cell's_moment_μB": 0, "highest_filled_orbital": {"eV": 0.33, "percent_on_the_guest": 2}, "lowest_empty_orbital": {"eV": 2.53, "percent_on_the_guest": 2}}}}}, "structure": {"host": {"relaxed_in": "r²SCAN+rVV10", "relaxed_by": "our DFT code", "cell": {"a": 5.086, "b": 10.189, "c": 11.909}, "sites": [["Ge", "4c", 0.25, 0, 0.2344], ["Ge", "4d", 0.7054, 0.25, 0.25], ["As", "8e", 0.0785, 0.5855, 0.8689], ["Se", "8e", 0.0714, 0.6565, 0.3899]], "starting_structure": "a measured one from the Crystallography Open Database"}, "defect_in_r²SCAN+rVV10": {"supercell_vectors_Å": [[10.172, 0.0, 0.0], [0.0, 10.189, 0.0], [0.0, 0.0, 11.909]], "the_16_nearest_atoms_from_the_guest_by_charge_Å": {"+1": [["Ge", 0.95, -1.43, -0.88], ["Ge", -1.37, 1.15, -1.06], ["Se", 0.18, 2.06, -2.55], ["As", -0.73, -2.34, -2.38], ["Se", 1.78, -2.85, 0.81], ["As", -2.47, -0.58, -2.38], ["As", 2.68, -0.51, -2.36], ["As", -2.37, 2.73, 0.59], ["As", 2.62, 2.8, 0.56], ["Ge", 0.99, 3.73, -1.04], ["Ge", 3.74, 1.15, -0.87], ["Se", -2.49, 0.2, 3.36], ["Se", 2.53, 0.21, 3.34], ["Ge", -4.13, -1.38, -0.69], ["Se", -3.18, -2.96, 0.78], ["Ge", -1.82, -3.97, -0.89]], "0": [["Ge", -0.87, 0.91, -1.35], ["Ge", 1.68, -1.42, -1.17], ["As", -1.81, 2.62, 0.11], ["Se", 0.83, 1.64, -2.84], ["Se", -1.8, -0.03, 2.89], ["As", -1.82, -0.8, -2.82], ["As", 0.03, -2.44, -2.73], ["Ge", -3.44, -1.7, -1.18], ["Se", 2.47, -3.2, 0.26], ["Ge", 1.66, 3.41, -1.5], ["Se", -2.49, -3.25, 0.32], ["As", 3.35, 2.5, 0.04], ["As", 0.81, 2.63, 3.14], ["As", -0.01, 4.33, 0.08], ["Se", 0.03, -3.19, 2.92], ["Se", 3.24, -0.03, 2.89]], "-1": [["Ge", -1.05, -0.44, -1.47], ["As", -2.58, 1.31, -0.33], ["As", 2.53, 1.53, -0.2], ["Ge", 0.59, -2.54, -1.57], ["Ge", 0.84, 2.4, -1.77], ["As", -0.07, 1.6, 2.82], ["As", -0.95, 3.17, -0.25], ["Se", 0.06, 0.72, -3.25], ["Se", 2.36, -1.08, 2.55], ["Se", -2.63, -1.06, 2.59], ["Ge", 3.51, -0.16, -1.72], ["Ge", 1.0, -0.08, 4.24], ["As", 2.45, -1.87, -3.15], ["As", -2.46, -1.9, -3.11], ["Se", 1.67, -4.1, -0.04], ["As", 1.67, 3.36, 2.83]]}}}, "notes": {"on all the methods": ["Charges from +1 to −1 were calculated, in a supercell of 48 atoms whose images lie 10.2 Å apart. There, at one mean-value k-point, away from Γ, VASP relaxed 53 defect structures with PBEsol, and then, with r²SCAN+rVV10, the best at each charge that the defect held. A relaxation stops, often at its first step in the second functional, once it is predicted to gain under 4 meV more in the first or 8 meV in the second (16 after its first step), and that gain is counted. One that runs out of steps may have up to 50 meV left. The size correction (after Kumagai and Oba) uses a static permittivity of 7.4 to 12.9 by axis. Of the structures in PBEsol, 36 began from random distortions, at charges of +1, 0 and −1. Where PBEsol left other forms near the best there, the lowest few were relaxed in r²SCAN+rVV10 too. Last, six in PBEsol began from the best structure of a nearby charge. That stage found no clearly lower state that is counted.", "Only the nearest neighbours are listed, so longer bonds may be left out.", "Every value leaves out spin–orbit coupling, which in r²SCAN+rVV10 narrows the host's gap by 0.02 eV (1%).", "The host was relaxed with its symmetry kept. On a coarser k-mesh that both codes took, VASP's gap with the supercell's PAW files differs from our DFT code's in HSE06 by −0.019 eV (−0.8%), and in DD-RSH-CAM by −0.036 eV (−1.5%).", "DD-RSH-CAM's share of exact exchange comes from the electronic permittivity in r²SCAN, and wasn't made self-consistent. Fitted to the screening in the random-phase approximation on r²SCAN's bands, its inverse range is 1.19 Å⁻¹.", "The search can still miss a lower structure. In 91 settled defects of a random sample, twelve further random starting structures at each charge that they held lowered the least energy at some Fermi level by over 0.1 eV in 11, in r²SCAN's first supercell. The median of those falls was 0.4 eV (17% of the gap), and the largest 1.9 eV. Counting unstable charges too, 27 of 424 states fell by over 0.1 eV. This record's values include no such further random structures.", "To scale any error here, 0.1 eV is 4.4% of this crystal's gap in HSE06. The tests and other runs of ours that the methods' notes cite mostly used earlier builds of the programs."], "on r²SCAN+rVV10": ["Aligned by the mean electrostatic potential, HSE06's valence-band top lies 0.23 eV below r²SCAN+rVV10's, and its conduction-band bottom 0.24 eV above r²SCAN+rVV10's, whose gap is 1.80 eV with the supercell's settings. Unless it is said below, a deep level stays put while those edges move, so its depth changes by that edge's shift.", "With r²SCAN+rVV10, VASP also relaxed the states that are stable or nearly so in a larger supercell, of 96 atoms whose images lie 14.4 Å apart, and corrected them likewise. That changed their energies by −0.12 eV at +1, −0.15 eV at 0 and −0.15 eV at −1. The results include those changes, while the structures and the relaxation that follows a capture are the first cell's. Any other charge takes the change of the nearest one that was repeated. Counting from the valence-band top, the first cell alone gave (+1/0) at 1.20 eV; (0/−1) at 1.21 eV. A still larger cell might move the formation energy by up to as much again, either way.", "At a charge of +1, it has 2 Ge at 1.93 to 2.08 Å, where Se had 2 Ge at 2.37 Å, and lies 0.8 Å off the site. At a charge of 0, with one unpaired electron and 40% of the atoms' spin on one Ge, it has 2 Ge at 1.84 to 2.49 Å, where Se had 2 Ge at 2.37 Å, and lies 0.8 Å off the site. At a charge of −1, it has 1 Ge at 1.86 Å, where Se had 2 Ge at 2.37 Å (of which 1 Ge is now 3.04 Å away), and lies 1.1 Å off the site.", "The atoms then move, by 7.2 amu^½ Å in mass-weighted distance, and give 0.62 eV to phonons, so the emission peaks at 0.55 eV. By the forces that set off that motion, the phonons' mean energy is 13 meV, and so the Huang–Rhys factor is 50. That makes the band 0.21 eV wide at half its height in the cold, and 0.43 eV at 300 K. The two states' parabolas cross 0.12 eV up, which is the classical barrier to capture without light. Any error in HSE06's gap passes into these energies. Stiff modes rule the phonons' mean energy, so the Huang–Rhys factor is a lower bound. In our tests of an earlier version of this method in GaN, emission peaks were 0.15 to 0.9 eV too low, or 4 to 26% of its gap.", "F₂ is taken as no richer than at 1000 K and 1 bar, and all else is at 0 K.", "The charge 0 is stable by only 0.02 eV, which is within this method's error, so it may not be stable at all.", "The chemical potentials rest on energies at 0 K in r²SCAN+rVV10, by our DFT code, of the elements, the host and any competing phases, each relaxed within its symmetry and searched for lower magnetic states in small cells. Those phases were picked from lists of known and predicted crystals by earlier calculations and learned potentials' estimates, so one may have been missed. Unmeasured cells that seem to be only the host with a little of the guest weren't counted."], "on HSE06": ["Our DFT code then relaxed the perfect cell and three of the defect's structures in HSE06, on the same lattice but without dispersion forces. The perfect cell's atoms moved by up to 0.03 Å, which gained 0.04 eV, and the defect's structures were given the same moves beforehand. The valence-band top and the gap of 2.29 eV are HSE06's by our DFT code for the crystal's own cell, whose atoms were relaxed likewise, but on a k-mesh and with its symmetry kept. That widened the gap by 0.02 eV.", "At each structure's end our DFT code searched for a lower electronic state, with the net spin free. The atoms were held in that search, so it can miss a state that is lower only once they have moved. For the states that count it found none more than 0.03 eV lower.", "With r²SCAN+rVV10, VASP also relaxed the states that are stable or nearly so in a larger supercell, of 96 atoms whose images lie 14.4 Å apart, and corrected them likewise. That changed their energies by −0.12 eV at +1, −0.15 eV at 0 and −0.15 eV at −1. HSE06 wasn't run in that cell, and its energies at those charges are given the same changes. Any other charge takes the change of the nearest one that was repeated.", "At a charge of +1, it has 2 Ge at 1.92 to 2.08 Å, where Se had 2 Ge at 2.36 Å, and lies 0.8 Å off the site. At a charge of 0, with one unpaired electron and 37% of the atoms' spin on one Ge, it has 2 Ge at 1.82 to 2.51 Å, where Se had 2 Ge at 2.36 Å, and lies 0.8 Å off the site. At a charge of −1, it has 1 Ge at 1.85 Å, where Se had 2 Ge at 2.36 Å (of which 1 Ge is now 3.05 Å away), and lies 1.1 Å off the site.", "The defect's own relaxation in HSE06 gained 0.02 eV at +1, 0.04 eV at 0 and 0.03 eV at −1.", "The atoms then move, by 7.2 amu^½ Å in mass-weighted distance, and give 0.68 eV to phonons, so the emission peaks at 0.54 eV. By the forces that set off that motion, the phonons' mean energy is 13 meV, and so the Huang–Rhys factor is 51. That makes the band 0.22 eV wide at half its height in the cold, and 0.45 eV at 300 K. The two states' parabolas cross 0.11 eV up, which is the classical barrier to capture without light. Any error in HSE06's gap passes into these energies. Stiff modes rule the phonons' mean energy, so the Huang–Rhys factor is a lower bound. This hybrid's light, as it's calculated here, wasn't checked against measurement.", "The charge 0 is stable by only 0.06 eV, which is within this method's error, so it may not be stable at all."], "on DD-RSH-CAM": ["Our DFT code then relaxed the perfect cell and three of the defect's structures in DD-RSH-CAM, on the same lattice but without dispersion forces. The perfect cell's atoms moved by up to 0.03 Å, which gained 0.03 eV, and the defect's structures were given the same moves beforehand. The valence-band top and the gap of 2.46 eV are DD-RSH-CAM's by our DFT code for the crystal's own cell, whose atoms were relaxed likewise, but on a k-mesh and with its symmetry kept. That widened the gap by 0.01 eV. DD-RSH-CAM's share of exact exchange falls from 100% at short range to 12% at long range, which is the inverse of the crystal's electronic permittivity, and is half way between at 0.4 Å.", "At each structure's end our DFT code searched for a lower electronic state, with the net spin free. The atoms were held in that search, so it can miss a state that is lower only once they have moved. For the states that count it found none more than 0.03 eV lower.", "With r²SCAN+rVV10, VASP also relaxed the states that are stable or nearly so in a larger supercell, of 96 atoms whose images lie 14.4 Å apart, and corrected them likewise. That changed their energies by −0.12 eV at +1, −0.15 eV at 0 and −0.15 eV at −1. DD-RSH-CAM wasn't run in that cell, and its energies at those charges are given the same changes. Any other charge takes the change of the nearest one that was repeated.", "As the Fermi level rises through the gap, the defect's charge goes from +1 to 0, then −1. (+1/0) lies 1.28 eV above the valence-band top and 1.18 eV below the conduction-band bottom. (0/−1) lies 1.42 eV above the valence-band top and 1.04 eV below the conduction-band bottom.", "That puts (+1/0) 1.10 eV and (0/−1) 1.06 eV below HSE06's conduction-band bottom.", "At a charge of +1, it has 2 Ge at 1.90 to 2.05 Å, where Se had 2 Ge at 2.36 Å, and lies 0.9 Å off the site. At a charge of 0, with one unpaired electron and 39% of the atoms' spin on one Ge, it has 1 Ge at 1.75 Å, where Se had 2 Ge at 2.36 Å (of which 1 Ge is now 2.60 Å away), and lies 0.8 Å off the site. At a charge of −1, it has 1 Ge at 1.83 Å, where Se had 2 Ge at 2.36 Å (of which 1 Ge is now 3.06 Å away), and lies 1.1 Å off the site.", "The defect's own relaxation in DD-RSH-CAM gained 0.04 eV at +1, 0.08 eV at 0 and 0.04 eV at −1.", "At a charge of 0 the defect can capture a hole from the valence-band top, which frees 1.28 eV. The atoms then move, by 7.4 amu^½ Å in mass-weighted distance, and give 0.70 eV to phonons, so the emission peaks at 0.58 eV. By the forces that set off that motion, the phonons' mean energy is 15 meV, and so the Huang–Rhys factor is 46. That makes the band 0.24 eV wide at half its height in the cold, and 0.45 eV at 300 K. The two states' parabolas cross 0.12 eV up, which is the classical barrier to capture without light. Any error in DD-RSH-CAM's gap passes into these energies. Stiff modes rule the phonons' mean energy, so the Huang–Rhys factor is a lower bound. This hybrid's light, as it's calculated here, wasn't checked against measurement.", "The charge 0 is stable by only 0.07 eV, which is within this method's error, so it may not be stable at all."]}, "run_times": ["HSE06 single point, with a search for lower states, in our DFT code (48 atoms): 15 s on one H200.", "HSE06 relaxation, with a search for lower states, in our DFT code (48 atoms): 14 s on one H200.", "HSE06 band edges of the host in our DFT code, 2 runs (24 atoms): 55 to 221 s each on 16 vCPUs (AMD EPYC, Intel Xeon).", "HSE06 relaxation of the host's own cell in our DFT code (24 atoms): 262 s on 8 vCPUs (Intel Xeon).", "HSE06 relaxation, with a search for lower states, in our DFT code, 3 runs (48 atoms): 615 to 929 s each on 8 vCPUs (AMD EPYC, Intel Xeon).", "DD-RSH-CAM single point, with a search for lower states, in our DFT code (48 atoms): 22 s on one H200.", "DD-RSH-CAM relaxation, with a search for lower states, in our DFT code (48 atoms): 17 s on one H200.", "DD-RSH-CAM band edges of the host in our DFT code, 2 runs (24 atoms): 96 to 401 s each on 16 vCPUs (AMD EPYC, Intel Xeon).", "DD-RSH-CAM relaxation of the host's own cell in our DFT code (24 atoms): 362 s on 8 vCPUs (Intel Xeon).", "DD-RSH-CAM relaxation, with a search for lower states, in our DFT code, 3 runs (48 atoms): 566 to 1,619 s each on 8 vCPUs (AMD EPYC, Intel Xeon).", "HSE06 single point, with a search for lower states, in our DFT code (48 atoms): 308 s on 8 vCPUs (Intel Xeon).", "DD-RSH-CAM single point, with a search for lower states, in our DFT code (48 atoms): 307 s on 8 vCPUs (Intel Xeon).", "HSE06 single point of a reference in our DFT code, 2 runs (2 to 3 atoms): 5 to 26 s each on 8 vCPUs (AMD EPYC).", "r²SCAN+rVV10 single point, with a search for lower states, in our DFT code, 4 runs (48 atoms): 59 to 103 s each on 8 vCPUs (AMD EPYC, Intel Xeon).", "r²SCAN+rVV10 single point of a reference in our DFT code, 2 runs (2 to 3 atoms): 4 to 11 s each on 8 vCPUs (AMD EPYC, Intel Xeon).", "G₀W₀ of the host in our DFT code (24 atoms): 60 s on 16 vCPUs (AMD EPYC).", "G₀W₀ of a doped supercell in our DFT code, 2 runs (48 atoms): 61 to 64 s each on 16 vCPUs (AMD EPYC)."]}